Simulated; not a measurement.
{"formula": "BaB6", "space_group": "Pm-3m", "property": "relaxed structure and ground state", "method": {"name": "rev-vdW-DF2", "program": "VASP 6.6.1", "in_general": "The crystal is relaxed with density functional theory in VASP, a plane-wave PAW code, using rev-vdW-DF2, a nonlocal van der Waals functional, with spin. DFT starts from a learned potential's guess (PET-MAD or PET-OMat) where that lies near the starting structure, and from the starting structure too where the guess goes far. A few collinear magnetic orders are tried wherever a moment survives, and the relaxation keeps the starting symmetry unless such an order lowers it. All this is at 0 K, for perfectly ordered crystals, without zero-point energy, spin–orbit coupling or a Hubbard U. VASP gives the energies, forces and stresses, and our own optimiser moves the atoms and the cell, with the stress corrected for the finite cutoff."}, "structure": {"cell": {"a": 4.255}, "sites": [["Ba", "1a", 0, 0, 0], ["B", "6f", 0.2043, 0.5, 0.5]], "relaxed_in": "rev-vdW-DF2", "starting_structure": "a measured one from the Crystallography Open Database", "before_relaxation": {"space_group": "Pm-3m", "cell": {"a": 4.268}, "sites": [["Ba", "1a", 0, 0, 0], ["B", "6f", 0.207, 0.5, 0.5]]}}, "values": {"volume_Å3_per_atom": 11.01, "density_g_per_cm3": 4.36, "formation_energy_eV_per_atom": -0.459, "band_gap_eV": 0.0, "magnetic_order": "none"}, "measured": ["Measured at an unlisted temperature: a = 4.268 Å (Comptes Rendus Hebdomadaires des Seances de l'Academie des Sciences 234, 2621, 1952; COD 1009052). The relaxed volume is 0.9% smaller. In the measured cell, the relaxed fractional coordinates put every atom within 0.02 Å of its measured place."], "notes_on_the_results": {"notes": ["Relaxed BaB₆: space group Pm-3m, 7 atoms in the primitive cell, 11.01 Å³ per atom, 4.36 g/cm³", "Neighbours: Ba has 24 B at 3.13 Å. B has 5 B (1 at 1.74 and 4 at 1.78 Å) and 4 Ba at 3.13 Å.", "Formation energy: −0.459 eV per atom, from bcc Ba (space group Im-3m) and α-rhombohedral B (space group R-3m).", "Magnetism: no moments survive from a start with parallel spins.", "Band gap (rev-vdW-DF2): none, as the valence and conduction bands overlap, by at least 0.05 eV. The density of states at the Fermi level, averaged over about 0.1 eV, is 0.03 per eV per atom."]}, "run_times": {"this_calculation": ["VASP, rev-vdW-DF2 single point, 2 runs (7 atoms): 11 s (54 k-points, spin-polarised, light settings) and 17 s (256 k-points) on 16 vCPUs (AMD EPYC).", "The learned potential PET-OMat, finite-difference Hessian to precondition DFT's relaxation, 2 runs (7 atoms): 10 s each on 4 vCPUs (AMD EPYC).", "VASP, rev-vdW-DF2 relaxation, 2 runs (7 atoms): 31 s (128 k-points, 4 steps) and 31 s (256 k-points, 3 steps) on 16 vCPUs.", "VASP, rev-vdW-DF2 single point with band energies (7 atoms, 250 k-points, bands at 317 k-points): 45 s on 16 vCPUs (Intel Xeon).", "Together these used 37 vCPU-minutes."]}}